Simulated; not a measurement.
{"formula": "NaP4N7", "space_group": "C2/c", "property": "phonon spectrum", "method": {"name": "harmonic phonons by finite displacements in r²SCAN", "program": "The DFT code for the forces and phonopy 4.13 for the interpolation, with our own scripts for the force constants and sums", "known_error": "In our tests of r²SCAN on insulators without moments, the highest optical frequency at Γ, without any longitudinal shift, was typically 1.3% from the measured one (91 crystals) and the entropy at 298 K 1.2% (62), with nine in ten within about 6 and 4%, but one soft polar mode was 30% too low."}, "notes": ["The force constants are from frozen waves at 9 distinct wavevectors, on a superlattice that is at least 14 Å across.", "The LO–TO splitting is from Born charges and ε∞ found by perturbation theory with r²SCAN.", "The optical frequencies at Γ are without the shift of the longitudinal modes.", "The sums over the modes are given whether or not the crystal survives to each temperature, and leave out anharmonicity and thermal expansion.", "An instability between the calculated wavevectors could be missed, as could a weak one to a uniform strain.", "The Debye temperature is that of a Debye spectrum with the same mean frequency, and can lie far from the usual one, which rests on the sound waves.", "The dispersion's lines are in the reciprocal axes of the conventional cell, and run from Γ up to the wave that doubles the primitive cell. A point with * is interpolated, which is least sure for the lowest branches, and can make a real mode imaginary. At ζ = 0 the longitudinal modes have their shift for that direction.", "Wavevectors q are in the reciprocal axes of the conventional cell.", "The remaining notes are on the crystal's structure and ground state.", "The gap in r²SCAN is typically 20 to 30% too narrow, by our tests."], "values": {"has_imaginary_modes": false, "highest_frequency_cm-1": 1427, "optical_frequencies_at_gamma_cm-1": [137, 147, 163, 168, 169, 177, 179, 183, 197, 198, 244, 253, 262, 268, 273, 337, 341, 348, 357, 358, 377, 390, 392, 393, 424, 424, 450, 454, 469, 477, 478, 488, 501, 514, 520, 531, 542, 549, 575, 681, 688, 694, 701, 715, 763, 775, 812, 822, 823, 849, 851, 860, 863, 865, 869, 870, 960, 967, 972, 1124, 1125, 1167, 1178, 1255, 1266, 1288, 1290, 1309, 1385], "highest_longitudinal_frequency_at_gamma_cm-1": 1427, "frequencies_at_zone_boundary_cm-1": {"q = (1/2, 1/2, 0)": [88, 95, 119, 142, 158, 160, 162, 166, 177, 190, 193, 202, 210, 229, 240, 249, 266, 273, 300, 301, 339, 348, 379, 384, 398, 399, 410, 413, 425, 427, 457, 472, 476, 481, 493, 505, 511, 530, 533, 540, 584, 594, 675, 684, 695, 696, 750, 766, 785, 794, 818, 825, 850, 850, 855, 866, 867, 879, 891, 965, 990, 996, 1124, 1125, 1167, 1204, 1261, 1275, 1286, 1302, 1366, 1416], "q = (1, 0, 0)": [96, 96, 103, 136, 144, 155, 157, 159, 175, 178, 183, 194, 214, 230, 253, 259, 289, 290, 320, 344, 346, 354, 370, 374, 380, 388, 412, 414, 422, 434, 460, 466, 478, 485, 489, 495, 512, 521, 538, 550, 566, 573, 650, 683, 699, 717, 722, 756, 801, 809, 811, 832, 850, 853, 856, 864, 869, 887, 901, 959, 978, 1036, 1124, 1126, 1163, 1188, 1252, 1270, 1271, 1285, 1389, 1413], "q = (1/2, 1/2, 1/2)": [100, 147, 152, 157, 157, 159, 164, 171, 190, 196, 208, 215, 227, 244, 278, 296, 316, 331, 343, 349, 352, 369, 388, 391, 406, 410, 418, 424, 424, 434, 444, 456, 461, 462, 469, 481, 507, 508, 518, 519, 565, 590, 629, 632, 679, 714, 717, 764, 784, 785, 829, 832, 834, 845, 866, 872, 916, 924, 940, 940, 947, 954, 1160, 1166, 1184, 1202, 1280, 1284, 1293, 1317, 1338, 1340], "q = (0, 0, 1/2)": [143, 143, 154, 154, 163, 163, 169, 169, 188, 188, 236, 236, 266, 266, 269, 269, 292, 292, 343, 343, 350, 350, 362, 362, 401, 401, 425, 425, 435, 435, 450, 450, 466, 466, 471, 471, 515, 515, 537, 537, 599, 599, 618, 618, 691, 691, 740, 740, 780, 780, 835, 835, 847, 847, 856, 856, 925, 925, 932, 932, 955, 955, 1159, 1159, 1213, 1213, 1282, 1282, 1295, 1295, 1332, 1332], "q = (1, 0, 1/2)": [148, 148, 156, 156, 163, 163, 177, 177, 223, 223, 238, 238, 264, 264, 284, 284, 287, 287, 319, 319, 331, 331, 365, 365, 397, 397, 418, 418, 445, 445, 449, 449, 460, 460, 491, 491, 522, 522, 531, 531, 586, 586, 631, 631, 667, 667, 749, 749, 782, 782, 829, 829, 839, 839, 879, 879, 928, 928, 938, 938, 947, 947, 1165, 1165, 1187, 1187, 1269, 1269, 1317, 1317, 1342, 1342]}, "dispersion_cm-1": {"(ζ, 0, 0)": {"ζ = 0": [0, 0, 0, 137, 147, 163, 169, 172, 179, 183, 187, 197, 198, 245, 253, 262, 268, 273, 337, 341, 348, 357, 358, 377, 391, 393, 415, 424, 424, 450, 454, 469, 477, 483, 488, 501, 515, 520, 531, 542, 549, 575, 681, 688, 694, 715, 730, 763, 775, 816, 822, 823, 851, 852, 860, 863, 865, 869, 960, 967, 972, 996, 1124, 1125, 1167, 1178, 1255, 1266, 1290, 1309, 1330, 1427], "ζ = 1/2*": [54, 60, 93, 135, 145, 158, 159, 165, 173, 182, 184, 203, 203, 238, 249, 264, 269, 284, 333, 334, 349, 352, 366, 376, 390, 397, 414, 417, 430, 433, 454, 467, 476, 479, 501, 502, 512, 512, 541, 544, 554, 575, 672, 682, 695, 703, 742, 768, 780, 807, 816, 837, 837, 851, 856, 864, 874, 878, 930, 958, 974, 1026, 1124, 1125, 1165, 1183, 1255, 1267, 1283, 1288, 1365, 1422], "ζ = 1": [96, 96, 103, 136, 144, 155, 157, 159, 175, 178, 183, 194, 214, 230, 253, 259, 289, 290, 320, 344, 346, 354, 370, 374, 380, 388, 412, 414, 422, 434, 460, 466, 478, 485, 489, 495, 512, 521, 538, 550, 566, 573, 650, 683, 699, 717, 722, 756, 801, 809, 811, 832, 850, 853, 856, 864, 869, 887, 901, 959, 978, 1036, 1124, 1126, 1163, 1188, 1252, 1270, 1271, 1285, 1389, 1413]}, "(0, ζ, 0)": {"ζ = 0": [0, 0, 0, 137, 147, 169, 169, 171, 177, 179, 183, 198, 199, 244, 253, 262, 268, 273, 337, 341, 348, 357, 358, 377, 390, 392, 402, 424, 425, 450, 454, 469, 477, 478, 490, 501, 514, 520, 531, 542, 549, 633, 685, 688, 701, 703, 715, 763, 775, 812, 823, 829, 849, 856, 860, 863, 867, 869, 870, 967, 972, 986, 1124, 1125, 1167, 1212, 1255, 1288, 1290, 1309, 1385, 1404], "ζ = 1/2*": [86, 91, 122, 146, 149, 162, 165, 166, 174, 176, 188, 199, 226, 230, 252, 256, 262, 273, 292, 304, 338, 354, 376, 382, 391, 402, 402, 416, 425, 439, 447, 464, 477, 486, 503, 504, 512, 523, 535, 539, 579, 608, 662, 692, 694, 711, 721, 779, 785, 794, 814, 835, 845, 851, 859, 861, 867, 882, 883, 971, 972, 1010, 1123, 1126, 1166, 1206, 1259, 1276, 1288, 1295, 1394, 1395], "ζ = 1": [96, 96, 103, 136, 144, 155, 157, 159, 175, 178, 183, 194, 214, 230, 253, 259, 289, 290, 320, 344, 346, 354, 370, 374, 380, 388, 412, 414, 422, 434, 460, 466, 478, 485, 489, 495, 512, 521, 538, 550, 566, 573, 650, 683, 699, 717, 722, 756, 801, 809, 811, 832, 850, 853, 856, 864, 869, 887, 901, 959, 978, 1036, 1124, 1126, 1163, 1188, 1252, 1270, 1271, 1285, 1389, 1413]}, "(0, 0, ζ)": {"ζ = 0": [0, 0, 0, 137, 147, 163, 169, 175, 179, 182, 183, 197, 198, 244, 253, 262, 268, 274, 338, 341, 348, 357, 358, 377, 390, 393, 398, 424, 424, 450, 454, 469, 477, 479, 488, 501, 520, 525, 542, 549, 560, 575, 681, 688, 694, 710, 715, 763, 775, 812, 822, 823, 851, 860, 860, 863, 865, 869, 947, 960, 967, 972, 1124, 1167, 1178, 1252, 1255, 1266, 1290, 1292, 1309, 1385], "ζ = 1/4": [81, 92, 149, 154, 155, 163, 164, 168, 177, 196, 197, 198, 244, 258, 265, 276, 289, 306, 311, 338, 343, 355, 355, 379, 387, 394, 404, 410, 416, 447, 451, 463, 467, 476, 486, 511, 512, 524, 542, 560, 562, 571, 648, 666, 695, 699, 726, 764, 766, 808, 818, 834, 836, 854, 858, 866, 889, 892, 948, 955, 961, 962, 1140, 1166, 1190, 1239, 1264, 1279, 1292, 1299, 1306, 1369], "ζ = 1/2": [143, 143, 154, 154, 163, 163, 169, 169, 188, 188, 236, 236, 266, 266, 269, 269, 292, 292, 343, 343, 350, 350, 362, 362, 401, 401, 425, 425, 435, 435, 450, 450, 466, 466, 471, 471, 515, 515, 537, 537, 599, 599, 618, 618, 691, 691, 740, 740, 780, 780, 835, 835, 847, 847, 856, 856, 925, 925, 932, 932, 955, 955, 1159, 1159, 1213, 1213, 1282, 1282, 1295, 1295, 1332, 1332]}}, "density_of_states": {"bin_width_cm-1": 100, "percent_of_modes": [1, 13, 10, 11, 14, 9, 5, 6, 11, 6, 0, 5, 5, 3, 0]}, "mean_frequency_cm-1": 600, "mean_frequency_by_element_cm-1": {"Na": 169, "P": 586, "N": 670}, "debye_temperature_of_the_mean_frequency_K": 1151, "widest_gap_cm-1": 87, "branch_groups": [{"branches": 62, "range_cm-1": [0, 1036], "kinetic_energy_percent": {"N": 54, "P": 36}}, {"branches": 10, "range_cm-1": [1123, 1427], "kinetic_energy_percent": {"N": 82, "P": 18}}], "zero_point_energy_meV_per_atom": 111.6, "vibrational_free_energy_meV_per_atom": {"50 K": 112, "100 K": 111, "200 K": 107, "298 K": 97, "600 K": 42, "1000 K": -81}, "vibrational_entropy_J_per_K_mol_atoms": {"50 K": 0.3, "100 K": 2.0, "200 K": 6.7, "298 K": 11.4, "600 K": 23.6, "1000 K": 34.8}, "isochoric_heat_capacity_J_per_K_mol_atoms": {"50 K": 1.1, "100 K": 4.1, "200 K": 9.8, "298 K": 14.0, "600 K": 20.4, "1000 K": 23.0}, "isochoric_specific_heat_at_298_K_J_per_g_K": 0.685, "mean_on_site_force_constant_N_per_m": {"Na": 42, "P": 795, "N": 482}, "rms_displacement_along_one_axis_at_298_K_Å": {"Na": 0.113, "P": 0.054, "N": 0.071}, "rms_displacement_along_one_axis_at_0_K_Å": {"Na": 0.067, "P": 0.037, "N": 0.052}, "rms_displacement_by_axis_at_298_K_Å": {"Na": {"a": 0.11, "b": 0.117, "c": 0.112}, "P": {"a": 0.056, "b": 0.054, "c": 0.052}, "N": {"a": 0.076, "b": 0.071, "c": 0.066}}}, "structure": {"cell": {"a": 12.333, "b": 8.525, "c": 5.146, "beta": 102.67}, "sites": [["Na", "4e", 0, 0.2069, 0.25], ["P", "8f", 0.1225, 0.4188, 0.7864], ["P", "8f", 0.1724, 0.0771, 0.8015], ["N", "4e", 0, 0.521, 0.25], ["N", "8f", 0.1303, 0.0488, 0.07], ["N", "8f", 0.1425, 0.2491, 0.6881], ["N", "8f", 0.1845, 0.4515, 0.1081]], "relaxed_in": "r²SCAN", "starting_structure": "a calculated one from the Materials Project"}, "ground_state": {"method": "r²SCAN", "program": "dft", "energy_above_hull_meV_per_atom": 0, "magnetic_order": "none"}, "notes_on_the_results": {"notes": ["The zone's boundary is listed only where a wave doubles the cell. The softest mode there has 48% of its kinetic energy on N and 46% on P. N moves furthest."]}, "run_times": {"this_property": ["r²SCAN single point (24 atoms, 64 k-points): 31 s on 4 vCPUs (Intel Xeon).", "r²SCAN single point, 239 runs: from 4 s (24 atoms, 64 k-points) to 1.9 min (96 atoms, 16 k-points) on 16 vCPUs, summing to 2.0 h.", "r²SCAN DFPT permittivity and Born charges with their ground state (24 atoms, 36 k-points, further k-points of its own for the field's response): 15 s on 16 vCPUs (AMD EPYC).", "phonopy, phonon spectrum and thermal properties from given force constants (24 atoms): 10 s on 4 vCPUs (AMD EPYC).", "phonopy, phonon density of states from given force constants (24 atoms): 5 s on 4 vCPUs (AMD EPYC).", "phonopy, phonon dispersion from given force constants (24 atoms): 2 s on 4 vCPUs (AMD EPYC).", "Together these used 32 vCPU-hours."]}}